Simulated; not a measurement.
{"series": "The ions of ZrCl₂₋ₙ(NH2)ₙ, in the gas", "what_changes": "the number of Cl ligands that NH2 replaces, n", "about": "These values are gathered from the members' own records, and the series may have further members that aren't given here. A pair of members is compared in the methods that have both. The methods disagree on it if two put it in opposite orders, each by more than any stated margin, and it's otherwise too close to tell if one is within that margin. Signs are counted likewise. A percentage is null where the mean size is within the margin. Agreement between methods doesn't show that they're right.", "quantities": [{"quantity": "the vertical ionisation energy, in eV", "methods_and_checks": ["Single points in PySCF, in a triple-zeta basis with diffuse functions (quadruple zeta for CCSD(T)), on ωB97X-D3(BJ) structures, with a shared spin–orbit shift and, unless the value is vertical, zero-point energy. A member may never have been made. The check that follows covers only the members that are marked as within it. On 24 measured vertical ionisation energies of transition metals' compounds (d⁰ and d¹⁰ halides and oxides, metallocenes and two carbonyls), ωB97M-V is off by a mean of 0.22 eV (2.3%), which passes the limit of 5% that was set beforehand, as do its trends."], "members": [{"member": "ZrCl2", "note": "It's within the check. The lowest state of ZrCl2⁺ at the neutral's structure differs from the neutral's by more than one electron's orbital, so a spectrum's first strong band may be another's.", "ωB97M-V": 7.42, "PBE0-D3(BJ)": 7.54, "r²SCAN-D4": 7.58, "B2GP-PLYP-D3(BJ)": 7.51, "CCSD(T)": 7.57}, {"member": "ZrCl(NH2)", "note": "The singlet of ZrCl(NH2) lies too close to its triplet to be sure of its spin.", "ωB97M-V": 6.68, "PBE0-D3(BJ)": 6.81, "r²SCAN-D4": 6.85, "B2GP-PLYP-D3(BJ)": 6.77, "CCSD(T)": 6.83}, {"member": "Zr(NH2)2", "note": "The methods disagree on the spin of Zr(NH2)2: the triplet is lower in PBE0-D3(BJ) and r²SCAN-D4, by up to 0.05 eV. The relaxed Zr(NH2)2 is taken as the singlet in every method. The lowest state of Zr(NH2)2⁺ at the neutral's structure differs from the neutral's by more than one electron's orbital, so a spectrum's first strong band may be another's. Its own record has more doubts.", "ωB97M-V": 6.07, "PBE0-D3(BJ)": 6.08, "r²SCAN-D4": 6.1, "B2GP-PLYP-D3(BJ)": 6.09, "CCSD(T)": 6.26}], "agreement": {"margin": 0.05, "all methods": {"on_each_member's_sign": {"agree": 3, "disagree": 0}, "on_each_pair's_order": {"agree": 3, "disagree": 0}}, "PBE0-D3(BJ) against ωB97M-V": {"on_each_member's_sign": {"agree": 3, "disagree": 0}, "on_each_pair's_order": {"agree": 3, "disagree": 0}, "mean_difference": 0.0867, "mean_absolute_difference_as_percent_of_the_mean_size": 1.3, "mean_absolute_difference_in_changes_between_members_as_percent_of_their_mean_size": 8.9}, "r²SCAN-D4 against ωB97M-V": {"on_each_member's_sign": {"agree": 3, "disagree": 0}, "on_each_pair's_order": {"agree": 3, "disagree": 0}, "mean_difference": 0.12, "mean_absolute_difference_as_percent_of_the_mean_size": 1.8, "mean_absolute_difference_in_changes_between_members_as_percent_of_their_mean_size": 10.4}, "B2GP-PLYP-D3(BJ) against ωB97M-V": {"on_each_member's_sign": {"agree": 3, "disagree": 0}, "on_each_pair's_order": {"agree": 3, "disagree": 0}, "mean_difference": 0.0667, "mean_absolute_difference_as_percent_of_the_mean_size": 1.0, "mean_absolute_difference_in_changes_between_members_as_percent_of_their_mean_size": 5.2}, "CCSD(T) against ωB97M-V": {"on_each_member's_sign": {"agree": 3, "disagree": 0}, "on_each_pair's_order": {"agree": 3, "disagree": 0}, "mean_difference": 0.163, "mean_absolute_difference_as_percent_of_the_mean_size": 2.4, "mean_absolute_difference_in_changes_between_members_as_percent_of_their_mean_size": 3.0}}}, {"quantity": "the adiabatic ionisation energy, in eV", "methods_and_checks": ["Single points in PySCF, in a triple-zeta basis with diffuse functions (quadruple zeta for CCSD(T)), on ωB97X-D3(BJ) structures, with a shared spin–orbit shift and, unless the value is vertical, zero-point energy. A member may never have been made. Each ion has the lowest form that any start reached. Other isomers weren't searched for, and may lie lower. The check that follows covers only the members that are marked as within it. On 23 measured adiabatic ionisation energies of transition metals' compounds (small oxides, carbonyls, Cp compounds and three monofluorides), ωB97M-V is off by a mean of 0.22 eV (2.9%), which passes the limit of 5% that was set beforehand, as do its trends."], "members": [{"member": "ZrCl2", "ωB97M-V": 7.2, "PBE0-D3(BJ)": 7.22, "r²SCAN-D4": 7.2, "B2GP-PLYP-D3(BJ)": 7.23, "CCSD(T)": 7.26}, {"member": "ZrCl(NH2)", "note": "The singlet of ZrCl(NH2) lies too close to its triplet to be sure of its spin.", "ωB97M-V": 6.5, "PBE0-D3(BJ)": 6.54, "r²SCAN-D4": 6.53, "B2GP-PLYP-D3(BJ)": 6.54, "CCSD(T)": 6.57}, {"member": "Zr(NH2)2", "note": "The methods disagree on the spin of Zr(NH2)2: the triplet is lower in PBE0-D3(BJ) and r²SCAN-D4, by up to 0.05 eV. The relaxed Zr(NH2)2 is taken as the singlet in every method. In ωB97M-V, Zr(NH2)2 is a mixture of spins (⟨S²⟩ is 0.58, against 0.00 for a pure singlet), and no energy is corrected for that.", "ωB97M-V": 5.98, "PBE0-D3(BJ)": 5.92, "r²SCAN-D4": 5.92, "B2GP-PLYP-D3(BJ)": 5.92, "CCSD(T)": 6.04}], "agreement": {"margin": 0.05, "all methods": {"on_each_member's_sign": {"agree": 3, "disagree": 0}, "on_each_pair's_order": {"agree": 3, "disagree": 0}}, "PBE0-D3(BJ) against ωB97M-V": {"on_each_member's_sign": {"agree": 3, "disagree": 0}, "on_each_pair's_order": {"agree": 3, "disagree": 0}, "mean_difference": 0.0, "mean_absolute_difference_as_percent_of_the_mean_size": 0.6, "mean_absolute_difference_in_changes_between_members_as_percent_of_their_mean_size": 8.2}, "r²SCAN-D4 against ωB97M-V": {"on_each_member's_sign": {"agree": 3, "disagree": 0}, "on_each_pair's_order": {"agree": 3, "disagree": 0}, "mean_difference": -0.01, "mean_absolute_difference_as_percent_of_the_mean_size": 0.5, "mean_absolute_difference_in_changes_between_members_as_percent_of_their_mean_size": 7.4}, "B2GP-PLYP-D3(BJ) against ωB97M-V": {"on_each_member's_sign": {"agree": 3, "disagree": 0}, "on_each_pair's_order": {"agree": 3, "disagree": 0}, "mean_difference": 0.00333, "mean_absolute_difference_as_percent_of_the_mean_size": 0.7, "mean_absolute_difference_in_changes_between_members_as_percent_of_their_mean_size": 8.2}, "CCSD(T) against ωB97M-V": {"on_each_member's_sign": {"agree": 3, "disagree": 0}, "on_each_pair's_order": {"agree": 3, "disagree": 0}, "mean_difference": 0.0633, "mean_absolute_difference_as_percent_of_the_mean_size": 1.0, "mean_absolute_difference_in_changes_between_members_as_percent_of_their_mean_size": 0.8}}}, {"quantity": "the adiabatic electron affinity, in eV", "methods_and_checks": ["Single points in PySCF, in a triple-zeta basis with diffuse functions (quadruple zeta for CCSD(T)), on ωB97X-D3(BJ) structures, with a shared spin–orbit shift and, unless the value is vertical, zero-point energy. A member may never have been made. Each ion has the lowest form that any start reached. Other isomers weren't searched for, and may lie lower. The check that follows covers only the members that are marked as within it. On 36 measured adiabatic electron affinities of transition metals' compounds (mostly oxides and carbonyls, with only two halides), ωB97M-V is off by a mean of 0.20 eV (9.8%), which passes the limit of 12% that was set beforehand, as do its trends."], "members": [{"member": "ZrCl2", "ωB97M-V": 1.56, "PBE0-D3(BJ)": 1.27, "r²SCAN-D4": 1.33, "B2GP-PLYP-D3(BJ)": 1.47, "CCSD(T)": 1.58}, {"member": "ZrCl(NH2)", "note": "The singlet of ZrCl(NH2) lies too close to its triplet to be sure of its spin.", "ωB97M-V": 1.03, "PBE0-D3(BJ)": 0.81, "r²SCAN-D4": 0.71, "B2GP-PLYP-D3(BJ)": 0.97, "CCSD(T)": 1.13}, {"member": "Zr(NH2)2", "note": "The methods disagree on the spin of Zr(NH2)2: the triplet is lower in PBE0-D3(BJ) and r²SCAN-D4, by up to 0.05 eV. The relaxed Zr(NH2)2 is taken as the singlet in every method. In ωB97M-V, Zr(NH2)2 is a mixture of spins (⟨S²⟩ is 0.58, against 0.00 for a pure singlet), and no energy is corrected for that. Its own record has more doubts.", "ωB97M-V": 0.49, "PBE0-D3(BJ)": 0.45, "r²SCAN-D4": 0.4, "B2GP-PLYP-D3(BJ)": 0.51, "CCSD(T)": 0.62}], "agreement": {"margin": 0.05, "all methods": {"on_each_member's_sign": {"agree": 3, "disagree": 0}, "on_each_pair's_order": {"agree": 3, "disagree": 0}}, "PBE0-D3(BJ) against ωB97M-V": {"on_each_member's_sign": {"agree": 3, "disagree": 0}, "on_each_pair's_order": {"agree": 3, "disagree": 0}, "mean_difference": -0.183, "mean_absolute_difference_as_percent_of_the_mean_size": 17.9, "mean_absolute_difference_in_changes_between_members_as_percent_of_their_mean_size": 23.4}, "r²SCAN-D4 against ωB97M-V": {"on_each_member's_sign": {"agree": 3, "disagree": 0}, "on_each_pair's_order": {"agree": 3, "disagree": 0}, "mean_difference": -0.213, "mean_absolute_difference_as_percent_of_the_mean_size": 20.8, "mean_absolute_difference_in_changes_between_members_as_percent_of_their_mean_size": 21.5}, "B2GP-PLYP-D3(BJ) against ωB97M-V": {"on_each_member's_sign": {"agree": 3, "disagree": 0}, "on_each_pair's_order": {"agree": 3, "disagree": 0}, "mean_difference": -0.0433, "mean_absolute_difference_as_percent_of_the_mean_size": 5.5, "mean_absolute_difference_in_changes_between_members_as_percent_of_their_mean_size": 10.3}, "CCSD(T) against ωB97M-V": {"on_each_member's_sign": {"agree": 3, "disagree": 0}, "on_each_pair's_order": {"agree": 3, "disagree": 0}, "mean_difference": 0.0833, "mean_absolute_difference_as_percent_of_the_mean_size": 8.1, "mean_absolute_difference_in_changes_between_members_as_percent_of_their_mean_size": 10.3}}}, {"quantity": "the peak of the total cross section for ionisation by electrons, in Å²", "methods_and_checks": ["The binary-encounter-Bethe (BEB) model, on PySCF's Hartree–Fock orbitals with its threshold moved to DFT's ionisation energy, or on G₀W₀'s levels from ωB97X-D3(BJ). Both have core potentials beyond Ne. On 1 measured peak cross section of a transition metal's compound, BEB on Hartree–Fock's levels is off by 0.30 Å² (2.0%), but that is too few to judge."], "members": [{"member": "ZrCl2", "BEB on Hartree–Fock's levels": 11.1, "BEB on G₀W₀'s levels": 12.5}, {"member": "ZrCl(NH2)", "note": "The singlet of ZrCl(NH2) lies too close to its triplet to be sure of its spin.", "BEB on Hartree–Fock's levels": 11.0, "BEB on G₀W₀'s levels": 12.5}, {"member": "Zr(NH2)2", "note": "The methods disagree on the spin of Zr(NH2)2: the triplet is lower in PBE0-D3(BJ) and r²SCAN-D4, by up to 0.05 eV. The relaxed Zr(NH2)2 is taken as the singlet in every method. In ωB97M-V, Zr(NH2)2 is a mixture of spins (⟨S²⟩ is 0.58, against 0.00 for a pure singlet), and no energy is corrected for that.", "BEB on Hartree–Fock's levels": 11.2, "BEB on G₀W₀'s levels": 12.6}], "agreement": {"BEB on G₀W₀'s levels against BEB on Hartree–Fock's levels": {"on_each_member's_sign": {"agree": 3, "disagree": 0}, "on_each_pair's_order": {"agree": 2, "disagree": 0, "too_close_to_tell": 1}, "mean_difference": 1.43, "mean_absolute_difference_as_percent_of_the_mean_size": 12.9, "mean_absolute_difference_in_changes_between_members_as_percent_of_their_mean_size": 50.0}}}, {"quantity": "the mean static electronic polarisability, in Å³", "methods_and_checks": ["ωB97M-V without its VV10 term, in PySCF, with all electrons in x2c-TZVPPall and diffuse functions. The polarisability is the electronic part alone, from the dipole in small static fields. The check that follows covers only the members that are marked as within it. On 16 measured polarisabilities (of hydrides, halides, three metallocenes and OsO4), ωB97M-V is off by a mean of 0.31 Å³ (3.6%), which passes the limit of 6% that was set beforehand, as do its trends."], "members": [{"member": "ZrCl2", "ωB97M-V": 13.9}, {"member": "ZrCl(NH2)", "note": "The singlet of ZrCl(NH2) lies too close to its triplet to be sure of its spin.", "ωB97M-V": 14.7}, {"member": "Zr(NH2)2", "note": "The methods disagree on the spin of Zr(NH2)2: the triplet is lower in PBE0-D3(BJ) and r²SCAN-D4, by up to 0.05 eV. The relaxed Zr(NH2)2 is taken as the singlet in every method. In ωB97M-V, Zr(NH2)2 is a mixture of spins (⟨S²⟩ is 0.58, against 0.00 for a pure singlet), and no energy is corrected for that.", "ωB97M-V": 15.6}]}]}